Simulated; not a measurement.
{"step": "CHCHCCHO* + O* → CHCHCCO* + OH*", "face": "Cu(111)", "about": "Part of a network of reactions for the thermal atomic layer deposition of Cu on itself. The slab was cut from the crystal at rev-vdW-DF2's lattice (a = 3.608 Å), and is 6.2 Å thick, with its lowest 50% of atoms held. In rev-vdW-DF2's tests of this slab with Cl, CO and an adatom, a finer k-mesh than the energies' moved an energy of adsorption by up to 0.02 eV (1.4%), a wider cell (where the site was the same) by 0.03 eV (2.2%), and more held layers by 0.04 eV (3.0%), where the percentages are of those energies' mean size.", "method": "Plane-wave PAW DFT in our DFT code. rev-vdW-DF2 made the structures and vibrations, from starts that learned potentials proposed, and r²SCAN+rVV10, optB88-vdW and RPBE are single points on those structures. optB88-vdW is close kin to rev-vdW-DF2, so their agreement shows little, and RPBE has no dispersion, so it binds large fragments too weakly. A star marks what is adsorbed. Each fragment is alone in its cell on a clean face, where a film that grows is crowded and rough. Energies are electronic, with no zero-point energy unless they say so. The slab is Cu64, with its lowest 32 atoms held, in a cell of 0.90 nm² by 22.5 Å, with a dipole correction. Its k-mesh is 2×2 shifted for structures and 4×4 shifted for energies, which are extrapolated from a Gaussian smearing of 0.2 eV. Each energy had a search for lower electronic states. rev-vdW-DF2's also tested for a magnet, and the other methods have spin only where it found one. Wavenumbers are with the slab held still, so by the reduced mass the stretch of a bond to one of its atoms is too low, by up to about half where that atom is much the lighter. Reactants and products are each at their lowest found, and apart, from runs that aren't among those timed here. Atoms count as bonded within 1.22 times the sum of their covalent radii plus 0.1 Å, and hollows of different stacking aren't told apart.", "search": "The learned potential PET-MAD began 18 scans and 40 guesses with the bonds half made, and refined the lowest, which it also tried at 24 other places. Another learned potential climbed from 32 copies of the lowest tops. DFT tried 3 of the lowest paths, and a lower one may exist. Moves between sites and conformers are taken to be faster than the step. One calculator jumped between all these structures, which is the likely cause of any warning on its trajectory's energy.", "known_errors": ["Against 15 barriers of small molecules on Ru, Rh, Ir and NiAl, derived from measurements (three are those of functionals that match molecular beams, one of them RPBE), the mean absolute error was 0.41 eV (46% of the mean size) in rev-vdW-DF2, 0.50 (55%) in r²SCAN+rVV10, 0.35 (39%) in optB88-vdW and 0.16 (18%) in RPBE. On average rev-vdW-DF2 put the 7 from the gas 0.56 eV (77%) too low, the 5 splittings on the surface 0.29 eV (31%) too low and the 3 recombinations 0.28 eV (22%) too high. In rev-vdW-DF2, 29 differences between them of over 0.2 eV (0.87 on average) were 58% off, and 86% had the right sign. So rev-vdW-DF2 missed our pass mark (0.2 eV and 25%, with differences under 50% off and 85% right in sign). RPBE met it. Trends between faces are barely tested. No measured case had a halogen, a precursor or a large ligand, or was on Mo or a silicide.", "A random 162 steps were searched again on PET-MAD alone, about three times as hard and from another seed. In rev-vdW-DF2 its top was over 0.1 eV lower (about 14% of a typical barrier) in 24, and that much higher in 11. Only 10 of the lower ones were converged saddles that lead to the products, and those were at most 0.5 eV lower.", "As a test of the program alone, VASP made r²SCAN+rVV10 single points on the same structures for 1099 steps of smaller fragments without spin. Its barriers differed from our DFT code's by a mean 0.004 eV (0.6% of their mean size), and by at most 0.03."], "outcome": "The top is a saddle that was converged on DFT's forces, with a negative curvature along its mode. DFT relaxations from its two sides gave the structures before and after it. Those could stop at 0.05 eV/Å, so either may be a shelf and no true minimum.", "top_above_the_reactants_eV": {"rev-vdW-DF2": 1.4, "r²SCAN+rVV10": 1.53, "optB88-vdW": 1.45, "RPBE": 1.49, "range": "0.13 eV, 9% of their mean size (0.13 eV without RPBE)"}, "reaction_energy_eV": {"rev-vdW-DF2": -0.19, "r²SCAN+rVV10": -0.14, "optB88-vdW": -0.18, "RPBE": -0.35, "range": "0.21 eV, 98% of their mean size (0.05 eV without RPBE)", "signs": "agree"}, "rates": {"about": "By transition-state theory, at kT/h over the highest in free energy of the top and the two sides, with no tunnelling, diffusion or count of equivalent paths. Where two fragments meet, a constant is per site, and is to be multiplied by both coverages. The adsorbate's atoms vibrate harmonically on a rigid slab, with imaginary modes and those under 50 cm⁻¹ raised to that, which understates the entropy of what is loosely bound.", "°C": [200, 300, 400], "forward": {"rev-vdW-DF2_zero_point_change_to_the_top_eV": -0.17, "rev-vdW-DF2_prefactor_over_the_top_at_300_°C_per_s": "1.1e+13", "log10_rate_constant_per_s": {"rev-vdW-DF2": [-0.2, 2.2, 3.9], "r²SCAN+rVV10": [-1.5, 1.1, 2.9], "optB88-vdW": [-0.7, 1.8, 3.5], "RPBE": [-1.1, 1.4, 3.2], "range": [1.3, 1.1, 1.0], "range_without_RPBE": [1.3, 1.1, 1.0]}}, "backward": {"rev-vdW-DF2_zero_point_change_to_the_top_eV": -0.15, "rev-vdW-DF2_prefactor_over_the_top_at_300_°C_per_s": "6.4e+11", "log10_rate_constant_per_s": {"rev-vdW-DF2": [-3.6, -0.9, 0.9], "r²SCAN+rVV10": [-4.4, -1.6, 0.4], "optB88-vdW": [-4.1, -1.3, 0.6], "RPBE": [-6.3, -3.2, -0.9], "range": [2.7, 2.3, 1.8], "range_without_RPBE": [0.8, 0.7, 0.5]}}}, "in_rev-vdW-DF2": {"apart": {"CHCHCCHO*": "C to 3 Cu; C to 1 Cu; C to 2 Cu; O to 1 Cu", "O*": "O to 3 Cu", "CHCHCCO*": "C to 3 Cu; C to 1 Cu; C to 2 Cu", "OH*": "O to 3 Cu"}, "along_the_path": {"before": {"eV_against_the_top_on_the_structures_mesh": -1.3, "parting_C6–H7_Å": 1.11, "forming_H7–O9_Å": 3.66, "bonded": "C to 3 Cu; C to 1 Cu (×2); O to 1 Cu; O to 3 Cu"}, "top": {"eV_against_the_top_on_the_structures_mesh": 0.0, "parting_C6–H7_Å": 1.37, "forming_H7–O9_Å": 1.27, "bonded": "C to 3 Cu; C to 1 Cu (×2); C to 2 Cu; O to 1 Cu; O to 3 Cu"}, "after": {"eV_against_the_top_on_the_structures_mesh": -1.55, "parting_C6–H7_Å": 3.21, "forming_H7–O9_Å": 0.97, "bonded": "C to 3 Cu; C to 1 Cu; O to 3 Cu"}}, "at_the_top": {"bonds_to_the_slab_Å": {"C1–Cu(s)": [1.99, 2.18, 2.18], "C3–Cu(s)": [2.22], "C5–Cu(s)": [1.96, 2.38], "C6–Cu(s)": [2.31], "O8–Cu(s)": [2.17], "O9–Cu(s)": [1.93, 1.95, 2.12]}, "own_bonds_Å": {"C1–H2": 1.1, "C1–C3": 1.41, "C3–H4": 1.1, "C3–C5": 1.43, "C5–C6": 1.43, "C6–H7": 1.37, "C6–O8": 1.25}, "bader_charge_e": -1.72, "bader_charges_e": {"C1": -0.4, "H2": 0.04, "C3": -0.05, "H4": 0.05, "C5": -0.29, "C6": 0.62, "H7": 0.38, "O8": -1.08, "O9": -0.99}, "work_function_eV": {"clean": 5.02, "with_it": 4.96}, "d_band_centre_of_the_bonded_atoms_when_clean_eV": -2.44, "largest_move_of_a_slab_atom_Å": 0.15, "wavenumbers_cm-1": "1610i 98 122 163 191 234 277 321 353 362 385 419 488 533 632 717 884 932 1105 1181 1210 1231 1302 1359 1460 2923 2984", "structure_Å": "C1 0.00 0.00 1.55; H2 0.84 0.35 2.18; C3 -1.26 0.25 2.13; H4 -1.32 0.86 3.04; C5 -2.48 -0.29 1.62; C6 -3.75 0.14 2.10; H7 -3.78 1.51 2.11; O8 -4.88 -0.41 2.03; O9 -3.83 2.51 1.33; Cu(s) 1.27 0.92 0.03; Cu(s) 0.07 -1.34 0.09; Cu(s) -1.23 0.97 0.04; Cu(s) -2.53 -1.39 0.00; Cu(s) -3.79 0.93 -0.08; Cu(s) -5.14 -1.32 0.08; Cu(s) -5.19 3.15 0.11; Cu(s) -2.49 3.20 0.10"}}, "run_times": ["a search for a fragment's poses with the learned potential PET-MAD (72 atoms): 863 s on 16 vCPUs (Intel Xeon).", "a search for a step's saddles with the learned potential PET-MAD (73 atoms): 592 s on 16 vCPUs (AMD EPYC).", "rev-vdW-DF2 search for a saddle and its ends in our DFT code, with the learned potential PET-MAD choosing the steps (73 atoms): 1,448 s on 16 vCPUs (Intel Xeon).", "rev-vdW-DF2 relaxation of a slab in our DFT code (64 atoms): 33 s on 16 vCPUs (AMD EPYC).", "rev-vdW-DF2 single point on a slab in our DFT code, with a search for lower electronic states, 3 runs (64 to 73 atoms): 61 to 1,009 s each on 16 vCPUs (AMD EPYC, Intel Xeon).", "r²SCAN+rVV10 single point on a slab in our DFT code, with a search for lower electronic states, 2 runs (64 to 73 atoms): 156 to 363 s each on 16 vCPUs (AMD EPYC, Intel Xeon).", "optB88-vdW single point on a slab in our DFT code, with a search for lower electronic states, 2 runs (64 to 73 atoms): 51 to 97 s each on 16 vCPUs (AMD EPYC, Intel Xeon).", "RPBE single point on a slab in our DFT code, with a search for lower electronic states, 2 runs (64 to 73 atoms): 42 to 100 s each on 16 vCPUs (AMD EPYC).", "searches for saddles and their ends with a learned potential, and not DFT (73 atoms): 13 s on one shared H100.", "rev-vdW-DF2 force constants of an adsorbate by finite differences in our DFT code, 2 runs (73 atoms): 260 to 1,496 s each on 16 vCPUs (AMD EPYC, Intel Xeon)."]}